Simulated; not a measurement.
{"formula": "Mn4Al3", "space_group": "C2/m", "property": "magnetic moments under pressure", "method": {"name": "r²SCAN, from cells of slightly less and more volume with the shape and atoms relaxed, at 0 K", "program": "dft", "known_error": "In our tests of r²SCAN on three strongly magnetic metals, the net moment's fall with pressure was within 12% of the measured one in two of them, but three times too small in YFe₂, and in 29 crystals whose d ln m/d ln V was 1 or more, another meta-GGA found no magnetic order in half, and typically differed by a factor of two in the rest."}, "notes": ["r²SCAN can give V, Cr or Mn moments that are too large, or that the real metal lacks, and may then make it far too soft. In one test, on ten metals in which a third or more of the atoms were of those elements and had at least 1 μB, three bulk moduli were 24 to 43% below the measured ones, and the rest within 18%.", "The remaining notes are on the crystal's structure and ground state.", "r²SCAN can give a metal moments that are too large, or that the real one lacks, and can choose the wrong order.", "r²SCAN's large moments on Mn made several metals' volumes over 5% too large in our tests."], "structure": {"cell": {"a": 18.981, "b": 3.792, "c": 2.825, "beta": 96.34}, "sites": [["Mn", "4i", 0.1417, 0, 0.1849], ["Mn", "4i", 0.4297, 0, 0.4203], ["Al", "2a", 0, 0, 0], ["Al", "4i", 0.2884, 0, 0.2675]], "relaxed_in": "r²SCAN", "starting_structure": "a calculated one from the Alexandria database"}, "values": {"log_moment_slope_with_log_volume": 1.02, "hydrostatic_bulk_modulus_GPa": 72.9}, "ground_state": {"method": "r²SCAN", "program": "dft", "energy_above_hull_meV_per_atom": 112, "magnetic_order": "antiferromagnetic"}, "notes_on_the_results": {"notes": ["With 2% less and more volume (steps of 0.02 in ln V), and the shape and atoms relaxed, in the same magnetic order, the pressure changes by +1.46 and −1.46 GPa, which is a bulk modulus of 72.9 GPa. Each 1% of volume changes a by 0.21%, b by 0.54% and c by 0.25%, and the angles too.", "The integral of the spin density's size, which is 2.17 μB per atom, changes by −2.15% when squeezed and by +1.93% when stretched, so d ln m/d ln V is 1.02.", "The remaining notes are on the crystal's structure and ground state.", "The crystal's relaxation began in space group I4/mmm with 7 atoms in the primitive cell, and didn't keep that symmetry."]}, "run_times": {"this_property": ["r²SCAN relaxation in a fixed cell, 9 runs (14 atoms, 480 k-points, spin-polarised): from 22 s (1 step) to 59 s (4 steps) on 16 vCPUs (AMD EPYC), summing to 5.3 min."]}}